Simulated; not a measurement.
{"material": "amorphous SiO₂/largely crystalline HfO₂ with an oxide layer of Ho, at 10.9×10¹⁴ cations/cm²", "family": "thinner and thicker dipole layers between amorphous silica and largely crystalline hafnia", "design": {"dopant": "Ho", "codopant": null, "share": 50, "cations": 12}, "added_cations_1e14_per_cm2": {"Ho": 10.88}, "method": "Learned potentials made this structure. NEP89 quenched the two films, and PET-MAD relaxed them, and then, with every mass set to 25 u, melted the middle of the stack at 5000 K, held it at 3200 K for 4.5 ps, cooled it to 1400 K in 9 ps and then to 100 K, and relaxed it. r²SCAN in our DFT code at 500 eV (PAW, Γ point, dipole correction) then relaxed it for up to 12 steps, towards 0.12 eV/Å. Atoms tagged 0 stayed where the potentials put them, and those tagged 2 moved as one body. The undoped stacks' and crystalline oxides' values were calculated beforehand in our DFT code, with the same PAW files. A threshold shift is the vacuum step of a blank, which is the same stack with a layer of HfO₂, less this stack's. The learned potential is poor for open 4f shells, so it melted Y in place of Ho, and only the DFT relaxation tells the two apart. There Ho is trivalent, with its 4f electrons held in the core, so their levels are left out of the gap. The blank's layer has as many cations as this one. What HSE06 adds to the blank is taken from a blank with eight. No cell was tested for whether bonds still join the silica to the hafnia.", "check_against_measurements": "At this dose the method failed its check. With La, Al and Y, mean shifts from the blank were 0.37 V off, where predicting no shift gives 0.29, though the three came out in the measured order. From the stack with no layer, which wasn't the check's zero, they were 0.20 V off. The measured values were interpolated or scaled from other doses, and the other elements and quantities are unchecked at this one. No measured shift was compared for Ho.", "limits": "There is no silicon channel, gate metal or fixed charge, and the layer was put at the interface by hand. The potentials have no explicit long-range electrostatics. PET-MAD's energies favour large dipoles more than r²SCAN's do, so it probably exaggerates differences between layers. The slab's free faces can set its gap. The melt's height is fixed by an assumed volume for each oxide, which the added thickness mostly repeats.", "note": "This is one small glass. Its step scatters from glass to glass by 0.6 to 1.2 V, depending on the layer, so only the mean of many is a prediction. A state's shares are as our DFT code divides it among the atoms, and another division would give other shares.", "caution": "Some of these results are doubtful; see the notes after them.", "zero_of_the_shifts": "The blank only adds HfO₂ to HfO₂, which should shift nothing, yet its vacuum step lies 0.41 ± 0.05 V from that of the stack with no layer, for an unknown cause. So the zero of these shifts is unsure by about that much, and those from the blank were mostly more negative than the measured ones.", "threshold_shift_of_all_cells_V": {"mean": -0.715, "standard_error": 0.075, "cells": 128, "mean_from_the_stack_with_no_layer": -0.305}, "r2SCAN": {"vacuum_step_hafnia_less_silica_eV": -1.19, "slab_gap_eV": 4.16, "highest_filled_state_shares": {"O": 0.95, "Si": 0.0, "Hf": 0.04, "Ho": 0.0}, "lowest_empty_state_shares": {"O": 0.59, "Si": 0.03, "Hf": 0.13, "Ho": 0.25}, "threshold_shift_V": -0.603, "largest_force_left_eV_per_angstrom": 0.057, "dopants": {"Ho": {"effective_coordination_number": 4.96, "oxygen_bond_angstrom": 2.23, "share_of_its_oxygens_on_Si": 0.41, "share_of_its_oxygens_on_Hf": 0.41}}, "Si_O_Si_bridges": 41, "oxygens_on_one_Si": 14, "O_O_bonds": 0}, "structure_from_the_learned_potentials": {"cell_angstrom": [10.5, 10.5, 30.0], "elements": "O O O O O O Si Si Si O O O Si O Si Si Si Si O O O O O Si O O O Si O O Si O O O Si O O O Si O O Si O O O O O Si Si O Si O O O O O Si O O Si O Si O Si Si Si O O Si O O O O Hf Hf O Hf Hf O O Hf O O O Hf O O O O O O O Hf O Hf O O O O O Hf Hf O O O Hf Hf Hf O Hf O Hf O O O Hf O Hf O O O O O Hf O O O O O Hf O O Hf O Hf O O O Hf O O Hf Hf O O O O Ho Ho O Ho O O O O O Ho O O O Ho Ho Ho O Ho Ho Ho O O Ho O O O Ho", "tags": "110011000000110100011000011101011011011011000001000010111000010101010111122221121222212121222121212221222112111121121212212111122212111111112212111111111111111111111111111111", "positions_angstrom": [[10.162, 5.174, 13.438], [3.181, 7.516, 10.538], [2.245, 6.961, 5.837], [9.739, 0.756, 5.05], [10.25, 2.523, 13.139], [6.992, 10.079, 10.118], [4.377, 3.445, 6.618], [8.325, 4.834, 6.399], [2.793, 5.748, 6.765], [3.972, 4.904, 5.986], [1.731, 2.239, 8.688], [9.006, 8.667, 5.378], [4.61, 1.01, 11.743], [7.225, 6.491, 14.264], [6.05, 4.673, 8.626], [7.417, 10.295, 11.702], [5.438, 9.182, 6.455], [8.047, 7.608, 6.175], [8.058, 1.578, 6.821], [1.174, 4.046, 10.656], [5.409, 4.992, 12.985], [2.16, 9.079, 7.588], [0.265, 2.458, 6.627], [9.608, 6.411, 8.41], [4.755, 3.789, 8.179], [7.143, 4.04, 9.649], [4.53, 2.674, 11.877], [10.169, 1.173, 12.176], [3.973, 8.956, 5.779], [6.051, 0.508, 12.342], [6.451, 1.424, 6.699], [8.128, 3.489, 14.374], [3.679, 5.093, 10.884], [10.213, 9.863, 7.257], [8.67, 4.221, 10.176], [9.63, 3.067, 9.525], [1.187, 9.284, 5.18], [5.479, 6.037, 9.336], [9.248, 3.846, 13.231], [9.506, 5.06, 7.511], [9.28, 5.774, 9.9], [4.186, 4.237, 12.22], [5.422, 9.258, 8.098], [1.712, 4.614, 7.237], [3.032, 2.526, 6.505], [6.487, 8.022, 6.048], [5.645, 2.652, 5.987], [3.896, 6.364, 9.669], [9.346, 2.083, 5.961], [3.34, 6.514, 8.078], [2.411, 8.58, 6.052], [6.914, 4.845, 7.246], [8.188, 0.903, 15.222], [8.411, 7.38, 7.784], [0.658, 9.432, 9.718], [0.416, 0.011, 13.029], [0.707, 2.722, 9.911], [0.404, 7.352, 8.181], [8.251, 6.157, 5.462], [1.647, 2.975, 7.259], [6.047, 0.08, 5.895], [5.666, 6.039, 14.231], [5.942, 1.275, 8.232], [7.923, 2.474, 15.669], [10.173, 9.781, 5.636], [5.724, 10.464, 9.171], [8.738, 3.546, 5.477], [8.636, 0.912, 11.764], [0.667, 8.96, 8.201], [6.371, 2.355, 16.258], [4.418, 7.107, 14.333], [4.518, 0.396, 10.212], [6.329, 8.348, 16.266], [2.089, 4.387, 23.417], [9.086, 4.381, 23.423], [0.338, 0.246, 23.126], [0.343, 6.97, 24.519], [7.321, 8.004, 20.743], [9.019, 6.83, 20.789], [7.341, 5.496, 23.139], [9.044, 5.396, 19.374], [7.341, 0.247, 23.132], [5.592, 5.827, 24.95], [0.322, 2.967, 22.935], [3.839, 1.718, 24.518], [5.572, 4.104, 21.313], [2.088, 0.578, 24.936], [2.898, 4.293, 13.285], [5.586, 3.015, 24.903], [0.472, 6.603, 19.229], [2.098, 8.27, 24.882], [3.857, 8.22, 22.93], [0.334, 1.719, 24.518], [3.735, 1.468, 18.915], [3.848, 6.972, 24.518], [7.208, 9.286, 19.176], [9.093, 8.268, 24.896], [7.252, 1.293, 19.123], [2.094, 5.831, 24.942], [2.081, 3.017, 24.885], [5.593, 9.632, 23.414], [0.383, 7.945, 20.823], [9.089, 0.572, 24.943], [3.842, 0.247, 23.124], [5.598, 8.269, 24.893], [0.309, 2.763, 20.817], [4.522, 1.8, 16.837], [5.592, 4.382, 23.426], [5.624, 9.363, 21.255], [3.835, 2.764, 20.782], [9.151, 1.63, 20.926], [5.568, 0.102, 19.579], [5.584, 0.572, 24.941], [7.074, 6.586, 18.971], [1.841, 4.97, 17.434], [7.337, 1.718, 24.525], [3.23, 3.105, 15.971], [9.088, 9.632, 23.416], [9.226, 6.077, 17.42], [9.096, 5.825, 24.947], [3.847, 2.968, 22.937], [2.095, 4.13, 21.15], [3.845, 5.494, 23.134], [5.57, 5.372, 19.733], [3.97, 4.079, 19.247], [0.615, 1.441, 18.996], [5.245, 10.477, 17.498], [9.08, 3.016, 24.901], [7.335, 2.965, 22.94], [2.091, 9.636, 23.41], [0.181, 4.039, 19.242], [0.339, 5.493, 23.133], [3.836, 7.948, 20.832], [2.134, 1.582, 21.071], [2.146, 0.132, 19.679], [5.518, 1.61, 20.955], [9.122, 9.291, 21.212], [2.065, 9.378, 21.322], [2.17, 5.39, 19.452], [9.412, 9.72, 17.249], [0.337, 8.218, 22.933], [7.345, 6.972, 24.525], [7.387, 2.683, 20.742], [7.347, 8.217, 22.935], [2.132, 6.838, 21.05], [9.958, 8.136, 15.14], [3.893, 6.566, 19.221], [7.281, 10.13, 16.886], [3.189, 5.433, 15.802], [3.836, 0.548, 15.429], [7.277, 6.468, 16.595], [8.542, 4.053, 11.782], [9.026, 2.912, 16.764], [3.293, 0.453, 12.514], [3.778, 9.393, 19.411], [0.694, 7.588, 12.25], [0.617, 2.958, 17.271], [5.616, 6.835, 21.12], [0.997, 1.392, 15.711], [9.093, 4.127, 21.254], [2.478, 1.835, 14.229], [1.855, 9.219, 11.388], [10.087, 10.364, 15.16], [5.45, 5.348, 15.768], [1.504, 5.619, 11.964], [4.213, 8.822, 15.879], [9.196, 7.385, 13.292], [0.662, 9.214, 19.215], [7.303, 4.137, 19.328], [0.315, 7.688, 17.208], [2.467, 7.616, 16.41], [7.954, 8.998, 12.464], [0.67, 1.441, 10.926], [9.22, 0.065, 19.384]]}, "structure_after_r2SCAN": {"cell_angstrom": [10.5, 10.5, 30.0], "elements": "O O O O O O Si Si Si O O O Si O Si Si Si Si O O O O O Si O O O Si O O Si O O O Si O O O Si O O Si O O O O O Si Si O Si O O O O O Si O O Si O Si O Si Si Si O O Si O O O O Hf Hf O Hf Hf O O Hf O O O Hf O O O O O O O Hf O Hf O O O O O Hf Hf O O O Hf Hf Hf O Hf O Hf O O O Hf O Hf O O O O O Hf O O O O O Hf O O Hf O Hf O O O Hf O O Hf Hf O O O O Ho Ho O Ho O O O O O Ho O O O Ho Ho Ho O Ho Ho Ho O O Ho O O O Ho", "tags": "110011000000110100011000011101011011011011000001000010111000010101010111122221121222212121222121212221222112111121121212212111122212111111112212111111111111111111111111111111", "positions_angstrom": [[10.34, 5.137, 13.242], [3.158, 7.32, 10.576], [2.245, 6.961, 5.837], [9.739, 0.756, 5.05], [10.357, 2.464, 13.081], [7.08, 10.083, 10.033], [4.377, 3.445, 6.618], [8.325, 4.834, 6.399], [2.793, 5.748, 6.765], [3.972, 4.904, 5.986], [1.731, 2.239, 8.688], [9.006, 8.667, 5.378], [4.654, 0.836, 11.684], [7.404, 6.322, 13.785], [6.05, 4.673, 8.626], [7.518, 10.306, 11.604], [5.438, 9.182, 6.455], [8.047, 7.608, 6.175], [8.058, 1.578, 6.821], [1.122, 4.174, 10.504], [5.558, 4.776, 12.666], [2.16, 9.079, 7.588], [0.265, 2.458, 6.627], [9.608, 6.411, 8.41], [4.755, 3.789, 8.179], [7.124, 4.02, 9.651], [4.362, 2.473, 11.906], [10.249, 1.163, 12.054], [3.973, 8.956, 5.779], [6.135, 0.473, 12.259], [6.451, 1.424, 6.699], [8.301, 3.516, 14.284], [3.73, 4.889, 10.685], [10.213, 9.863, 7.257], [8.668, 4.206, 10.127], [9.615, 3.069, 9.431], [1.187, 9.284, 5.18], [5.512, 6.058, 9.306], [9.403, 3.827, 13.119], [9.506, 5.06, 7.511], [9.225, 5.785, 9.889], [4.225, 4.108, 12.055], [5.422, 9.258, 8.098], [1.712, 4.614, 7.237], [3.032, 2.526, 6.505], [6.487, 8.022, 6.048], [5.645, 2.652, 5.987], [3.917, 6.266, 9.627], [9.346, 2.083, 5.961], [3.34, 6.514, 8.078], [2.411, 8.58, 6.052], [6.914, 4.845, 7.246], [8.39, 0.807, 14.862], [8.411, 7.38, 7.784], [0.65, 9.47, 9.697], [0.536, -0.055, 12.773], [0.695, 2.797, 9.843], [0.404, 7.352, 8.181], [8.251, 6.157, 5.462], [1.647, 2.975, 7.259], [6.047, 0.08, 5.895], [5.845, 5.91, 13.83], [5.942, 1.275, 8.232], [8.14, 2.341, 15.435], [10.173, 9.781, 5.636], [5.784, 10.446, 9.134], [8.738, 3.546, 5.477], [8.713, 0.935, 11.646], [0.667, 8.96, 8.201], [6.581, 2.236, 15.97], [4.627, 6.995, 13.868], [4.56, 0.306, 10.15], [6.536, 8.172, 15.762], [2.338, 4.102, 22.817], [9.335, 4.095, 22.824], [0.586, -0.04, 22.526], [0.592, 6.685, 23.919], [7.559, 7.715, 20.149], [9.248, 6.556, 20.203], [7.59, 5.21, 22.539], [9.295, 5.118, 18.793], [7.59, -0.039, 22.533], [5.841, 5.541, 24.35], [0.571, 2.682, 22.335], [4.088, 1.432, 23.918], [5.8, 3.84, 20.698], [2.336, 0.292, 24.336], [3.004, 4.359, 13.154], [5.835, 2.73, 24.303], [0.697, 6.352, 18.68], [2.347, 7.985, 24.282], [4.106, 7.934, 22.33], [0.583, 1.433, 23.918], [3.922, 1.226, 18.396], [4.096, 6.687, 23.918], [7.43, 9.031, 18.613], [9.342, 7.982, 24.296], [7.5, 1.015, 18.566], [2.342, 5.545, 24.342], [2.33, 2.732, 24.285], [5.842, 9.347, 22.814], [0.613, 7.69, 20.234], [9.338, 0.287, 24.343], [4.091, -0.039, 22.524], [5.846, 7.983, 24.293], [0.557, 2.476, 20.249], [4.713, 1.644, 16.439], [5.841, 4.096, 22.826], [5.855, 9.069, 20.676], [4.065, 2.507, 20.198], [9.386, 1.369, 20.372], [5.812, -0.172, 19.052], [5.833, 0.287, 24.341], [7.322, 6.337, 18.386], [2.006, 4.821, 16.884], [7.586, 1.433, 23.926], [3.376, 2.907, 15.583], [9.337, 9.346, 22.816], [9.483, 5.82, 16.867], [9.345, 5.54, 24.347], [4.096, 2.682, 22.337], [2.366, 3.854, 20.575], [4.093, 5.209, 22.534], [5.81, 5.1, 19.115], [4.211, 3.802, 18.616], [0.844, 1.194, 18.48], [5.452, 10.28, 16.988], [9.329, 2.73, 24.301], [7.584, 2.68, 22.34], [2.34, 9.351, 22.81], [0.487, 3.807, 18.72], [0.588, 5.208, 22.533], [4.08, 7.67, 20.23], [2.379, 1.297, 20.533], [2.372, -0.134, 19.122], [5.753, 1.347, 20.385], [9.368, 9.014, 20.618], [2.304, 9.096, 20.727], [2.393, 5.147, 18.898], [9.566, 9.458, 16.799], [0.586, 7.932, 22.333], [7.594, 6.687, 23.925], [7.629, 2.419, 20.154], [7.596, 7.931, 22.335], [2.378, 6.57, 20.465], [10.042, 7.948, 14.741], [4.129, 6.308, 18.619], [7.47, 9.933, 16.41], [3.4, 5.281, 15.345], [4.033, 0.389, 15.031], [7.549, 6.326, 16.082], [8.608, 3.982, 11.719], [9.302, 2.646, 16.51], [3.384, 0.135, 12.396], [4.016, 9.136, 18.823], [0.75, 7.551, 12.028], [0.91, 2.746, 16.806], [5.856, 6.55, 20.512], [1.226, 1.063, 15.415], [9.336, 3.853, 20.655], [2.614, 1.613, 13.936], [1.925, 9.137, 11.281], [10.231, 10.168, 14.841], [5.652, 5.262, 15.38], [1.657, 5.654, 11.836], [4.427, 8.671, 15.432], [9.266, 7.289, 12.912], [0.898, 8.957, 18.626], [7.549, 3.876, 18.745], [0.547, 7.424, 16.68], [2.669, 7.438, 15.871], [8.066, 9.012, 12.344], [0.748, 1.543, 10.857], [9.455, -0.186, 18.848]]}, "notes_on_the_results": {"known_limit": "Where our DFT code holds a lanthanide's 4f shell in the core, it uses pslibrary's PAW files with an added f projector. That projector was set by agreement with VASP, so a repeat in VASP isn't wholly independent. "}, "run_times": ["melt and quench of 2 cells with the learned potential PET-MAD, 64 runs (174 atoms): 2,765 to 5,926 s each on 4 vCPUs (AMD EPYC, Intel Xeon).", "r²SCAN relaxation in our DFT code, 128 runs (174 atoms): 174 to 1,104 s each on 16 vCPUs (AMD EPYC, Intel Xeon).", "HSE06 single point in our DFT code, 4 runs (174 atoms): 585 to 1,023 s each on 16 vCPUs (AMD EPYC, Intel Xeon)."]}